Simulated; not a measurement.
{"formula": "Co2Te3O8", "space_group": "C2/c", "property": "lattice thermal conductivity", "of": {"temperature_K": 300}, "method": {"name": "the phonons' Boltzmann equation with three-phonon, four-phonon and isotope scattering but none by spins, and wave-like tunnelling between branches, on forces from r²SCAN+U", "program": "The DFT code, phono3py 4.13 and FourPhonon 1.3, with our own scripts for the force constants", "known_error": "In our test of r²SCAN near 300 K on 44 crystals that are bonded in three dimensions, it lay typically 13% above single crystals' measured values and 50% above polycrystals', and one in ten was off by a factor of 2. None of those was a metal or a magnet, or held hydrogen."}, "notes": ["The crystal is taken as perfectly ordered, and any mixing of its elements on one kind of site, as in a solid solution, would usually lower the conductivity, and greatly if their masses differ widely.", "The conductivity is a mean over directions, for the perfect lattice as it is at 0 K, whether or not that survives to this temperature.", "The force constants were fitted to the forces in 36 randomly displaced supercells, with Born charges found by perturbation theory with PBEsol+U, on the crystal as relaxed in that, with a U of 3.32 eV on Co.", "The forces are those of the antiferromagnetic state that was calculated, at 0 K. Heat that the spins carry is left out, and so is their scattering of phonons. That scattering would lower the lattice's part, above all where the spins are disordered. In our test at 300 K, MnF₂, MnO and MnTe, and NiO and Fe₂O₃ with a U, came out at 0.7 to 1.4 times their measured conductivities, but Cr₂O₃ at 3.4 times.", "The strongest bonds set the cubic forces' share, which says little of a loosely held atom.", "The carriers' medians are weighted by the heat that each mode carries, and that of the free path needn't be the product of the other two. These medians follow whichever modes still carry the heat, so more scattering can raise them.", "Branches are counted from the lowest at each wavevector.", "The phonons' mesh has 270 wavevectors, and a listed mode's share of the heat is that of all its equivalent wavevectors together. The modes nearest Γ also stand for the longer waves that the mesh misses, so their shares, and those of the lowest frequencies, depend on the mesh.", "Tunnelling between branches is in the conductivity, and is left out of the shares of the heat and of the medians.", "An element's sites are numbered in the order in which the structure lists them.", "The heat capacity and the diffusivity too are the vibrations' alone.", "Wavevectors q are in the reciprocal axes of the conventional cell.", "The values leave out spin–orbit coupling.", "The remaining notes are on the crystal's structure and ground state.", "In our tests on oxides, the gap in r²SCAN with a U missed measured ones by 0.5 eV on average, and was about as often too wide as too narrow.", "r²SCAN+U can choose the wrong magnetic order, or give one to a crystal that really has none."], "values": {"conductivity_W_per_m_K": 2.6, "conductivity_by_axis_W_per_m_K": {"a": 2.7, "b": 2.4, "c": 2.8}, "principal_conductivities_W_per_m_K": [2.4, 2.4, 3.0], "isotopically_pure_conductivity_W_per_m_K": 2.6, "conductivity_in_100_nm_grains_W_per_m_K": 2.0, "conductivity_by_axis_within_one_100_nm_grain_W_per_m_K": {"a": 2.1, "b": 1.7, "c": 2.2}, "frequency_below_which_heat_is_carried_in_100_nm_grains_cm-1": {"50%": 50, "90%": 236}, "percent_of_heat_by_the_lowest_three_branches_in_100_nm_grains": 57, "lattice_thermal_diffusivity_mm2_per_s": 1.2, "isochoric_heat_capacity_MJ_per_m3_K": 2.21, "heat_carriers": {"median_free_path_nm": 25, "median_speed_km_per_s": 2.1, "median_lifetime_ps": 11, "percent_of_heat_capacity_that_carries_half_the_heat": 0.81}, "frequency_below_which_heat_is_carried_cm-1": {"50%": 42, "90%": 181}, "percent_of_heat_by_frequency_cm-1": {"0 to 50": 61, "50 to 100": 22, "100 to 150": 5, "150 to 200": 3, "200 to 250": 2, "250 to 300": 1, "300 to 350": 1, "over 350": 5}, "percent_of_heat_by_branch": {"1": 22, "2": 23, "3": 22, "4": 4, "5": 7, "6": 3, "7 to 78": 20}, "modes_that_carry_the_most_heat": [{"branch": 3, "at": "q = (0, 1/9, 0)", "equivalent_wavevectors": 2, "frequency_cm-1": 31, "speed_km_per_s": 4.0, "lifetime_ps": 45, "percent_of_heat": 4.7}, {"branch": 1, "at": "q = (0, 1/9, 1/5)", "equivalent_wavevectors": 4, "frequency_cm-1": 20, "speed_km_per_s": 2.4, "lifetime_ps": 42, "percent_of_heat": 2.5}, {"branch": 2, "at": "q = (0, 0, 1/5)", "equivalent_wavevectors": 2, "frequency_cm-1": 16, "speed_km_per_s": 2.6, "lifetime_ps": 73, "percent_of_heat": 2.5}, {"branch": 3, "at": "q = (0, 1/9, 1/5)", "equivalent_wavevectors": 4, "frequency_cm-1": 36, "speed_km_per_s": 3.6, "lifetime_ps": 17, "percent_of_heat": 2.4}, {"branch": 3, "at": "q = (1/3, 0, 0)", "equivalent_wavevectors": 2, "frequency_cm-1": 34, "speed_km_per_s": 3.8, "lifetime_ps": 19, "percent_of_heat": 2.2}, {"branch": 1, "at": "q = (0, 1/9, 0)", "equivalent_wavevectors": 2, "frequency_cm-1": 12, "speed_km_per_s": 1.9, "lifetime_ps": 87, "percent_of_heat": 1.9}, {"branch": 2, "at": "q = (1/3, 1/9, 0)", "equivalent_wavevectors": 4, "frequency_cm-1": 28, "speed_km_per_s": 2.5, "lifetime_ps": 25, "percent_of_heat": 1.9}, {"branch": 2, "at": "q = (0, 1/9, 1/5)", "equivalent_wavevectors": 4, "frequency_cm-1": 24, "speed_km_per_s": 2.6, "lifetime_ps": 26, "percent_of_heat": 1.8}], "heat_capacity_weighted_anharmonic_linewidth_percent_of_frequency": 2.8, "cubic_forces_at_classical_thermal_displacements_percent_of_harmonic": 15, "four_phonon_percent_of_heat_carrying_phonons_scattering": 9, "tunnelling_percent_of_conductivity": 15}, "structure": {"cell": {"a": 12.778, "b": 5.213, "c": 11.626, "beta": 98.92}, "sites": [["Co", "8f", 0.2288, 0.2006, 0.3514], ["Te", "4e", 0, 0.8488, 0.25], ["Te", "8f", 0.1359, 0.1945, 0.0552], ["O", "8f", 0.0793, 0.0737, 0.3559], ["O", "8f", 0.1138, 0.1198, 0.6393], ["O", "8f", 0.1976, 0.3694, 0.1909], ["O", "8f", 0.239, 0.4898, 0.9713]], "relaxed_in": "r²SCAN+U (U = 2.3 eV on Co)", "starting_structure": "a calculated one from the Materials Project"}, "ground_state": {"method": "r²SCAN+U", "program": "dft", "energy_above_hull_meV_per_atom": 0, "magnetic_order": "antiferromagnetic"}, "notes_on_the_results": {"notes": ["The direction of the lowest principal value lies 35° from the normal to b and c.", "The conductivity would be 9% higher without four-phonon scattering, and unchanged in the relaxation-time approximation.", "Our own correction for the longest sound waves, which phono3py's mesh samples poorly, gives 13% of the conductivity.", "The grains' walls are taken to scatter every phonon. The conductivity in grains includes 0.40 W/(m K) of tunnelling, which was calculated again with the walls' scattering added to the modes' widths. The values by axis within one grain include tunnelling.", "Tunnelling isn't calculated again for the mean values without four-phonon scattering and with one isotope of each element, but is held at 0.40 W/(m K).", "By the fitted force constants, the lowest optical mode at Γ is 55 cm⁻¹, moving the atoms mostly along b, with 62% of its kinetic energy on Te (32% on Te1 and 31% on Te2), 21% on O and 17% on Co; and the lowest mode of the waves that double the cell, at q = (0, 0, 1/2), is 27 cm⁻¹, moving the atoms mostly along b, with 61% of its kinetic energy on Te (39% on Te2 and 22% on Te1), 21% on O and 18% on Co. Under 40 cm⁻¹ the fit can be off by tens of cm⁻¹, and can hide a weak instability. A mode can be low because its atoms are heavy, so these shares needn't show which atom is held most loosely.", "A separate calculation of its harmonic spectrum, by frozen waves, found no imaginary mode at its own wavevectors."]}, "run_times": {"this_property": ["Drawing of randomly displaced supercells: 3 s on 4 vCPUs (AMD EPYC).", "r²SCAN+U single point, 40 runs (spin-polarised): from 47 s (156 atoms, 1 k-point) to 8.4 min (260 atoms, 3 k-points) on 16 vCPUs, summing to 2.3 h.", "PBEsol+U single point, 3 runs (52 atoms, spin-polarised): from 17 s (12 k-points) to 51 s (60 k-points) on 16 vCPUs (AMD EPYC), summing to 85 s.", "PBEsol+U search for the lowest filling of the orbitals (52 atoms, 4 k-points, spin-polarised, light settings): 2.8 min on 16 vCPUs (AMD EPYC).", "PBEsol+U relaxation (52 atoms, 12 k-points, spin-polarised, 9 steps): 60 s on 16 vCPUs (AMD EPYC).", "PBEsol+U single point with band energies, 3 runs (52 atoms, 60 k-points, spin-polarised): from 83 s (bands at 30 k-points) to 1.9 min (bands at 62 k-points) on 16 vCPUs (AMD EPYC), summing to 4.7 min.", "PBEsol+U DFPT permittivity and Born charges with their ground state (52 atoms, 24 k-points, 64-point k-mesh for the field's response in a reduced basis, spin-polarised): 17 min on 32 vCPUs (AMD EPYC).", "phono3py and FourPhonon, phonon Boltzmann transport with three-phonon scattering and randomly sampled four-phonon processes, after a fit of force constants to given forces (26 atoms, 270 three-phonon q-points): 14 min on 16 vCPUs (AMD EPYC).", "Together these used 52 vCPU-hours."]}}